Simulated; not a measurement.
{"fragment": "HfCl4", "formula": "HfCl4", "face": "HfN(100)", "about": "Part of a network of reactions for the thermal atomic layer deposition of HfN on itself. The slab was cut from the crystal at rev-vdW-DF2's lattice (a = 4.529 Å), and is 6.9 Å thick, with its lowest 50% of atoms held and Hf and N outermost. In rev-vdW-DF2 it had the lowest surface energy of 6 endings with the film's own formula, of 6 low-index faces that aren't polar, each in its smallest cell. In rev-vdW-DF2's tests of this slab with Cl, CO and an adatom, a finer k-mesh than the energies' moved an energy of adsorption by up to 0.02 eV (1.1%), a wider cell (where the site was the same) by 0.01 eV (0.6%), and more held layers by 0.07 eV (3.0%), where the percentages are of those energies' mean size. Its low work function can bring the program's warning of density in the vacuum, but 7.5 Å more vacuum moved the energies of NH₃, NH₂ and Br by at most 0.001 eV (0.1% of their binding). Vibrations are taken on a rigid slab, so by the reduced mass the stretch of a bond to one of its N, other than H's, can be a quarter or more too low.", "method": "Plane-wave PAW DFT. rev-vdW-DF2 made the structures and vibrations, from starts that learned potentials proposed, and r²SCAN+rVV10, optB88-vdW and RPBE are single points on those structures. optB88-vdW is close kin to rev-vdW-DF2, so their agreement shows little, and RPBE has no dispersion, so it binds large fragments too weakly. A star marks what is adsorbed. Each fragment is alone in its cell on a clean face, where a film that grows is crowded and rough. Energies are electronic, with no zero-point energy unless they say so. The slab is Hf40N40, with its lowest 40 atoms held, in a cell of 1.03 nm² by 22.5 Å, with a dipole correction. Its k-mesh is 2×2 shifted for structures and 3×3 for energies, which are extrapolated from a Gaussian smearing of 0.2 eV. Each energy had a search for lower electronic states. rev-vdW-DF2's also tested for a magnet, and the other methods have spin only where it found one. Free molecules and solids were relaxed in rev-vdW-DF2 too, in cells and meshes of their own, and each method has one cutoff for them and the slab. Atoms count as bonded within 1.22 times the sum of their covalent radii plus 0.1 Å, and hollows of different stacking aren't told apart. Wavenumbers are with the slab held still, so by the reduced mass the stretch of a bond to one of its atoms is too low, by up to about half where that atom is much the lighter.", "search": "The learned potential PET-MAD relaxed 112 starts, which were made by bringing the free molecule down onto the face, and as that could put its centre on the slab, 72 more that were docked. It then tried 96 changes to the lowest. Another learned potential relaxed 144 more starts. DFT relaxed 2 of the proposed structures.", "known_errors": ["Against 9 binding energies of H, O and small molecules on Ru, Rh and Ir, derived from measurements, the mean absolute error was 0.33 eV (29% of the mean size) in rev-vdW-DF2, 0.49 (43%) in r²SCAN+rVV10, 0.33 (29%) in optB88-vdW and 0.29 (25%) in RPBE. In rev-vdW-DF2, all of them were too strong. RPBE's error is mostly that of NH₃ and two alkanes, which it binds too weakly or not at all. In rev-vdW-DF2, 7 differences between them of over 0.2 eV (0.61 on average) were 25% off, and 100% had the right sign. So rev-vdW-DF2 missed our pass mark (0.2 eV and 25%, with differences under 50% off and 85% right in sign). Trends between faces are barely tested. No measured case had a halogen, a precursor or a large ligand, or was on Mo or a compound.", "In all 26 whole reactions that were checked against tabulated enthalpies (of metal halides, carbonyls and RuO₄), all four methods put the way from the gaseous precursor to the film too far uphill, by a mean 1.6 to 1.9 eV a molecule (47% to 57% of the mean size). Their spread doesn't show this error, and how it's shared among the steps is unknown.", "A random 75 early fragments were searched again, about three times as hard and from another seed. In rev-vdW-DF2 that found a state over 0.1 eV lower (3% of a mean formation energy) in 6 of them, by at most 0.8 eV. The larger ones among them had had about 50 to 65 starts on PET-MAD, where later ones have 112."], "adsorption_energy_eV": {"reaction": "HfCl4(g) → HfCl4*", "rev-vdW-DF2": -4.36, "r²SCAN+rVV10": -4.99, "optB88-vdW": -4.52, "RPBE": -2.57, "range": "2.42 eV, 59% of their mean size (0.63 eV without RPBE)", "signs": "agree"}, "formation_energy_eV": {"reaction": "Hf(solid) + 4 HCl(g) → HfCl4* + 2 H2(g)", "rev-vdW-DF2": -9.92, "r²SCAN+rVV10": -10.84, "optB88-vdW": -10.36, "RPBE": -8.12, "range": "2.72 eV, 28% of their mean size (0.92 eV without RPBE)", "signs": "agree"}, "desorption": {"about": "Whole, by detailed balance with an ideal gas, assuming that every collision sticks with no barrier, on 15 sites a nm². It may react sooner. The adsorbate's atoms vibrate harmonically on a rigid slab, with imaginary modes and those under 50 cm⁻¹ raised to that, which understates the entropy of what is loosely bound.", "°C": [200, 300, 400], "rev-vdW-DF2_zero_point_change_on_adsorbing_eV": 0.03, "free_energy_of_adsorption_at_10_Pa_eV": {"rev-vdW-DF2": [-2.92, -2.64, -2.36], "r²SCAN+rVV10": [-3.55, -3.27, -2.99], "optB88-vdW": [-3.09, -2.8, -2.52], "RPBE": [-1.14, -0.85, -0.57]}, "log10_rate_constant_per_s": {"rev-vdW-DF2": [-27.5, -19.6, -14.1], "r²SCAN+rVV10": [-34.2, -25.1, -18.8], "optB88-vdW": [-29.2, -21.0, -15.3], "RPBE": [-8.4, -3.9, -0.7], "range": [25.8, 21.2, 18.1], "range_without_RPBE": [6.7, 5.5, 4.7]}}, "in_rev-vdW-DF2": {"bonded": "Hf to 4 Hf and 1 N; Cl to 1 Hf (×4)", "bonds_to_the_slab_Å": {"Hf1–N(s)": [2.12], "Hf1–Hf(s)": [3.17, 3.17, 3.17, 3.17], "Cl2–Hf(s)": [2.61], "Cl3–Hf(s)": [2.61], "Cl4–Hf(s)": [2.61], "Cl5–Hf(s)": [2.61]}, "own_bonds_Å": {"Hf1–Cl2": 2.5, "Hf1–Cl3": 2.5, "Hf1–Cl4": 2.5, "Hf1–Cl5": 2.5}, "bader_charge_e": -0.95, "bader_charges_e": {"Hf1": 1.85, "Cl2": -0.7, "Cl3": -0.7, "Cl4": -0.7, "Cl5": -0.7}, "work_function_eV": {"clean": 2.87, "with_it": 3.57}, "d_band_centre_of_the_bonded_atoms_when_clean_eV": 1.44, "largest_move_of_a_slab_atom_Å": 0.15, "wavenumbers_cm-1": "60 60 76 117 117 138 160 173 182 182 198 262 276 276 286", "poses_and_their_eV_above_it_on_the_structures_mesh": [["Hf to 4 Hf and 1 N; Cl to 1 Hf (×4)", 0.0], ["Hf to 1 Hf; Cl to 1 Hf (×4)", 1.78]], "structure_Å": "Hf1 0.00 0.00 2.15; Cl2 2.20 -1.10 2.59; Cl3 -2.20 1.10 2.59; Cl4 -1.10 -2.20 2.59; Cl5 1.10 2.20 2.59; Hf(s) 2.06 -1.03 -0.02; Hf(s) -1.03 -2.06 -0.02; Hf(s) 1.03 2.06 -0.02; Hf(s) -2.06 1.03 -0.02; N(s) 0.00 0.00 0.03"}, "run_times": ["a search for a fragment's poses with the learned potential PET-MAD (85 atoms): 1,210 s on 16 vCPUs (Intel Xeon).", "relaxations with a learned potential, and not DFT (85 atoms): 34 s on one shared H100.", "rev-vdW-DF2 relaxation of a slab, 3 runs (80 to 85 atoms): 41 to 282 s each on 16 vCPUs (AMD EPYC, Intel Xeon).", "rev-vdW-DF2 single point on a slab, with a search for lower electronic states, 3 runs (80 to 85 atoms): 29 to 483 s each on 16 vCPUs (AMD EPYC).", "r²SCAN+rVV10 single point on a slab, with a search for lower electronic states, 2 runs (80 to 85 atoms): 399 to 444 s each on 16 vCPUs (Intel Xeon).", "optB88-vdW single point on a slab, with a search for lower electronic states, 2 runs (80 to 85 atoms): 90 to 164 s each on 16 vCPUs (AMD EPYC, Intel Xeon).", "RPBE single point on a slab, with a search for lower electronic states, 2 runs (80 to 85 atoms): 51 to 79 s each on 16 vCPUs (AMD EPYC).", "rev-vdW-DF2 force constants of an adsorbate by finite differences in the DFT code (85 atoms): 434 s on 16 vCPUs (AMD EPYC)."]}